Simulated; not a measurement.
{"material": "CuZn(110) on TiN(110) (rock salt structure)", "family": "metal films on conducting carbides and nitrides", "design": {"metal": "CuZn(110)", "substrate": "TiN(110)"}, "interface": "CuZn(110) on TiN(110) (rock salt structure)", "metal_structure": "caesium chloride", "model": "A clean film on a clean face, at 0 K. It is strained to a common cell with at least six of its atoms to a layer, and never to a smaller one or a multiple of that, even where the two lattices match, so it usually meets the face at many different sites. The work of adhesion is the work to part them, or twice the metal's surface energy if that is less. The contact angle follows from it by the Young–Dupré equation.", "method": "r²SCAN+rVV10 with PAW at 450 eV, in the DFT code. The learned potential PET-MAD searched for the face's reconstruction and the film's placing, and DFT relaxed the lowest that it found, with the ceramic's lower half held and the film's outer layers rigid. There is no dipole correction. Each material's crystal and surface energy, and an insulator's band edges, were calculated once beforehand, and aren't among this design's timed runs.", "check_against_measurements": {"summary": "The work of adhesion was compared with published wetting, mostly read at second hand (Samsonov 1980, Xiao 1996, Nicholas 1998, Frage 2002, and others). Nearly all is of liquid drops, whose works were divided by 0.78, the median ratio of the liquids' measured tensions to the calculated surface energies. Only six pairs on these crystals were scored, too few for a verdict. Changes between Ag, Cu, Co and Ni on TiN were 0.89 J/m² off, against 1.68 for predicting none. The one change of substrate was 2.7 J/m² off, against a single doubtful angle for Co on ZrN, so the least change is supported only for a change of metal. On TiN and TiC, Ag, Cu, Co and Sn came out 0.5 to 1.2 J/m² too high. Pairs that reacted in the laboratory or were disputed were left out, though some are allowed here, such as Co on TiC. The angle was not scored, and the height is unchecked. Those six are all on the rock salt structure. Two that were found later, Cu on Mo₂C and Ag on Ti₂SnC, were missed by 0.1 and 0.2 J/m². The second was calculated to wet fully, so its value is just twice silver's surface energy. The other structures are unchecked, as are films of Sb, Bi and compounds.", "properties": {"work of adhesion": {"bar": "missed, with an error in a change of 1.30 J/m² where at most 0.45 was allowed, on 4 independent changes where 8 were needed", "least_change_taken_as_resolved": "1.5 J/m²"}}}, "known_limit": "The work to part is the strained film's, while the metal's surface energy is the unstrained one. The contact angle, the cap on the work of adhesion and any interface energy therefore mix the two, and may be biased where the strain changes the film's area by over 5%, as it does in this cell. The size of that bias wasn't calculated.", "warnings": ["The film is perfectly ordered, and none of its elements is let gather at a face. Its contact angle is only formal."], "caution": "Some of these results are doubtful; see the notes after them.", "work_of_adhesion_J_per_m2": 2.84, "work_to_part_J_per_m2": 2.84, "work_to_part_before_sides_relax_J_per_m2": 3.28, "work_to_part_by_PET_MAD_J_per_m2": 2.52, "given_back_as_sides_relax_J_per_m2": {"film": 0.29, "ceramic": 0.15}, "contact_angle_degrees": 41, "metal_surface_energy_J_per_m2": 1.61, "ceramic_surface_energy_mean_of_both_faces_J_per_m2": 3.23, "first_layer_above_highest_ceramic_atom_angstrom": 2.14, "first_layer_to_nearest_ceramic_atom": {"Cu–Ti": {"least_angstrom": 2.78, "mean_angstrom": 2.8, "film_atoms": 3, "film_atoms_near_the_least": 3, "near_means_within_angstrom": 0.35}, "Cu–N": {"least_angstrom": 1.95, "mean_angstrom": 2.46, "film_atoms": 3, "film_atoms_near_the_least": 2, "near_means_within_angstrom": 0.35}, "Zn–Ti": {"least_angstrom": 2.69, "mean_angstrom": 2.77, "film_atoms": 3, "film_atoms_near_the_least": 3, "near_means_within_angstrom": 0.35}, "Zn–N": {"least_angstrom": 2.07, "mean_angstrom": 2.89, "film_atoms": 3, "film_atoms_near_the_least": 1, "near_means_within_angstrom": 0.35}}, "in_the_top_angstrom_of_a_cell_of_the_bare_face": "1 N and 1 Ti", "area_angstrom2": 37.9, "film_principal_strains": [0.028, 0.028], "angle_as_laid_between_film_shortest_in_plane_bond_and_face_shortest_repeat_degrees": 15.8, "k_mesh": [5, 4, 1], "crystals": ["CuZn is indexed in Pm-3m, with a = 2.906 Å, as DFT relaxed it. It started from the Crystallography Open Database's entry 9008814, which PET-MAD relaxed first."], "structure_relaxed_by_PET_MAD": {"cell_angstrom": [[2.988, 4.225, 0.0], [-5.975, 4.225, 0.0], [0.0, 0.0, 26.682]], "elements": ["Ti", "Ti", "Ti", "N", "N", "N", "Ti", "Ti", "Ti", "N", "N", "N", "Ti", "Ti", "Ti", "N", "N", "N", "Ti", "Ti", "Ti", "N", "N", "N", "Ti", "Ti", "Ti", "N", "N", "N", "Ti", "Ti", "Ti", "N", "N", "N", "Zn", "Zn", "Zn", "Cu", "Cu", "Cu", "Zn", "Zn", "Zn", "Cu", "Cu", "Cu", "Zn", "Zn", "Zn", "Cu", "Cu", "Cu", "Zn", "Zn", "Zn", "Cu", "Cu", "Cu"], "positions_angstrom": [[-1.494, 6.337, 5.639], [-4.482, 6.337, 5.639], [-1.494, 2.112, 5.639], [-1.494, 4.226, 5.5], [-4.482, 4.226, 5.5], [1.494, 4.226, 5.5], [-2.988, 4.225, 6.86], [2.987, 4.225, 6.86], [-0.001, 4.225, 6.86], [-2.988, 6.338, 6.949], [-0.0, 2.112, 6.949], [-0.0, 6.338, 6.949], [-1.494, 6.338, 8.447], [1.494, 2.113, 8.447], [-1.494, 2.113, 8.447], [-1.494, 4.225, 8.447], [-4.482, 4.225, 8.447], [1.494, 4.225, 8.447], [-2.992, 4.225, 9.961], [-0.001, 0.0, 9.961], [-0.002, 4.226, 9.956], [-2.988, 6.337, 9.946], [-0.002, 2.112, 9.948], [-2.986, 2.112, 9.948], [-1.502, 6.337, 11.508], [1.493, 2.11, 11.507], [-1.498, 2.111, 11.516], [-1.503, 4.221, 11.462], [-4.484, 4.222, 11.461], [1.5, 4.222, 11.463], [-3.0, 4.229, 12.861], [-2.983, 8.442, 12.862], [-0.004, 4.22, 12.844], [-2.989, 6.334, 12.883], [0.007, 2.121, 12.873], [-2.996, 2.103, 12.869], [-0.02, 10.545, 14.957], [-4.431, 8.612, 15.154], [1.452, 8.298, 15.147], [-0.098, 6.297, 14.832], [-1.504, 8.427, 15.229], [-2.883, 10.604, 14.845], [-1.025, 6.819, 17.067], [-2.076, 9.938, 17.089], [-2.995, 12.628, 17.157], [0.276, 9.05, 17.148], [-3.367, 7.7, 17.153], [-4.524, 10.549, 16.946], [-0.005, 10.515, 19.127], [-3.988, 9.106, 19.127], [0.991, 7.698, 19.127], [-0.503, 5.585, 19.127], [-1.499, 8.402, 19.127], [-2.495, 11.219, 19.127], [-1.001, 6.994, 21.182], [-1.997, 9.811, 21.182], [-2.992, 12.627, 21.182], [0.493, 9.106, 21.182], [-3.49, 7.698, 21.182], [-4.486, 10.515, 21.182]]}, "structure_relaxed_by_DFT": {"cell_angstrom": [[2.988, 4.225, 0.0], [-5.975, 4.225, 0.0], [0.0, 0.0, 26.682]], "elements": ["Ti", "Ti", "Ti", "N", "N", "N", "Ti", "Ti", "Ti", "N", "N", "N", "Ti", "Ti", "Ti", "N", "N", "N", "Ti", "Ti", "Ti", "N", "N", "N", "Ti", "Ti", "Ti", "N", "N", "N", "Ti", "Ti", "Ti", "N", "N", "N", "Zn", "Zn", "Zn", "Cu", "Cu", "Cu", "Zn", "Zn", "Zn", "Cu", "Cu", "Cu", "Zn", "Zn", "Zn", "Cu", "Cu", "Cu", "Zn", "Zn", "Zn", "Cu", "Cu", "Cu"], "positions_angstrom": [[-1.494, 6.337, 5.639], [-4.482, 6.337, 5.639], [-1.494, 2.112, 5.639], [-1.494, 4.226, 5.5], [-4.482, 4.226, 5.5], [1.494, 4.226, 5.5], [-2.988, 4.225, 6.86], [2.987, 4.225, 6.86], [-0.001, 4.225, 6.86], [-2.988, 6.338, 6.949], [-0.0, 2.112, 6.949], [-0.0, 6.338, 6.949], [-1.494, 6.338, 8.447], [1.494, 2.113, 8.447], [-1.494, 2.113, 8.447], [-1.494, 4.225, 8.447], [-4.482, 4.225, 8.447], [1.494, 4.225, 8.447], [-2.988, 4.222, 9.98], [0.001, 0.0, 9.98], [0.0, 4.224, 9.978], [-2.988, 6.336, 9.938], [-0.002, 2.112, 9.941], [-2.986, 2.11, 9.941], [-1.493, 6.334, 11.486], [1.493, 2.114, 11.486], [-1.494, 2.112, 11.496], [-1.499, 4.223, 11.469], [-4.482, 4.224, 11.46], [1.501, 4.225, 11.469], [-3.004, 4.233, 12.865], [-2.97, 8.441, 12.867], [0.002, 4.222, 12.86], [-2.987, 6.334, 12.861], [0.008, 2.121, 12.852], [-2.993, 2.102, 12.847], [-0.013, 10.54, 14.926], [-4.378, 8.658, 15.147], [1.404, 8.243, 15.141], [-0.173, 6.251, 14.788], [-1.508, 8.425, 15.228], [-2.806, 10.648, 14.8], [-1.016, 6.803, 17.038], [-2.056, 9.975, 17.055], [-2.984, 12.633, 17.122], [0.273, 9.047, 17.139], [-3.33, 7.723, 17.134], [-4.516, 10.556, 16.897], [-0.012, 10.516, 19.09], [-3.996, 9.107, 19.09], [0.984, 7.699, 19.09], [-0.51, 5.586, 19.09], [-1.506, 8.403, 19.09], [-2.502, 11.22, 19.09], [-1.008, 6.995, 21.145], [-2.004, 9.811, 21.145], [-3.0, 12.628, 21.145], [0.486, 9.107, 21.145], [-3.498, 7.699, 21.145], [-4.494, 10.516, 21.145]]}, "notes_on_the_results": {"warnings": ["The first layer's atoms have moved sideways against one another by 0.5 Å in rms, so that layer has turned or rearranged under the rest of the film, and the results are for that structure. In PET-MAD this placing takes 2.52 J/m² to part, against a median of 2.52 for all 16."]}, "run_times": ["search of a film's placings with PET-MAD (60 atoms): 55 s on 16 vCPUs (AMD EPYC).", "r²SCAN+rVV10 relaxation of a slab, 5 runs (24 to 60 atoms): 42 to 157 s each on 16 vCPUs (AMD EPYC, Intel Xeon)."]}